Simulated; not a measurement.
{"formula": "Sr2PbO4", "space_group": "Pbam", "property": "surface energy and band edges", "of": {"face": "(1 1 1)", "termination": "2 O, with Sr at 0.21 Å beneath it as cut"}, "method": {"name": "r²SCAN on a slab, with HSE06 for the band edges that are marked so", "program": "dft", "known_error": "In our tests on ten faces, ionisation energies were on average 0.4 eV off in HSE06 and 0.8 in r²SCAN, and up to 1.1 and 1.7 too low (MgO), and seven faces' affinities 0.3 and 0.4 eV off on average, and up to 0.9 and 1.2; the surface energy is untested."}, "notes": ["The band edges are the crystal's own, and leave out the face's states in the gap.", "The cut breaks 13.3 Sr–O (2.52 to 2.87 Å) and 5.3 Pb–O (2.30 Å) bonds per nm², for the two new faces together.", "The slab is bare and stoichiometric. A learned potential (PET-OMat) chose its cut and starting positions, from which r²SCAN relaxed it, with its middle held. A reconstruction may have been missed.", "The remaining notes are on the crystal's structure and ground state.", "The gap in r²SCAN is typically 20 to 30% too narrow, by our tests."], "caution": "The crystal's structure or ground state is in some doubt; see the notes after the results.", "structure": {"cell": {"a": 6.168, "b": 10.132, "c": 3.512}, "sites": [["Sr", "4g", 0.0742, 0.3191, 0], ["Pb", "2b", 0, 0, 0.5], ["O", "4g", 0.2247, 0.0508, 0], ["O", "4h", 0.1329, 0.8072, 0.5]], "relaxed_in": "r²SCAN", "starting_structure": "a measured one from the Crystallography Open Database", "slab": {"atoms": 84, "thickness_A": 17.5, "surface_cell": {"a": 7.1, "b": 10.72, "gamma": 80.7}}}, "values": {"surface_energy_J_per_m2": 0.81, "ionisation_energy_eV": 4.84, "electron_affinity_eV": 2.97, "ionisation_energy_hse06_eV": 5.36, "electron_affinity_hse06_eV": 2.73, "gap_at_face_eV": 1.65, "filled_surface_states_above_valence_top_eV": 0.22, "tensile_surface_stress_averaged_over_directions_N_per_m": 0.1, "outer_atoms_move_out_from_slab_middle_A": {"O": {"least": -0.51, "greatest": -0.05}}}, "ground_state": {"method": "r²SCAN", "program": "dft", "energy_above_hull_meV_per_atom": 0, "magnetic_order": "none"}, "notes_on_the_results": {"notes": ["The values leave out spin–orbit coupling, which takes the crystal's gap from 1.87 to 1.88 eV, and can move both band edges.", "The remaining notes are on the crystal's structure and ground state.", "Learned potentials relaxed some other structures of this formula and put them higher, and DFT didn't calculate them, so one may still be lower."]}, "run_times": {"this_property": ["The learned potential PET-OMat, first guess at the structure, which DFT may not use (14 atoms): 9 s on 4 vCPUs (AMD EPYC).", "The learned potential PET-OMat, screening and relaxations of candidate slabs, 3 runs (at most 128 atoms): from 52 s (1 face) to 5.0 min (13 faces) on 16 vCPUs, summing to 7.1 min.", "r²SCAN relaxation in a fixed cell (56 atoms, 6 k-points, cell with vacuum, 5 steps): 2.1 min on 4 vCPUs (Intel Xeon 6975P-C).", "r²SCAN single point, 3 runs: from 5 s (14 atoms, 54 k-points) to 1.8 min (56 atoms, 6 k-points, cell with vacuum) on 4 vCPUs, summing to 2.1 min.", "r²SCAN relaxation in a fixed cell, 7 runs (cell with vacuum): from 20 s (28 atoms, 15 k-points, 5 steps) to 97 s (84 atoms, 6 k-points, 5 steps) on 16 vCPUs (Intel Xeon), summing to 6.6 min.", "r²SCAN single point, 9 runs (cell with vacuum): from 19 s (56 atoms, 4 k-points) to 54 s (42 atoms, 40 k-points) on 16 vCPUs (Intel Xeon), summing to 5.3 min.", "r²SCAN single point, 5 runs: from 22 s (14 atoms, 72 k-points) to 96 s (28 atoms, 15 k-points, cell with vacuum) on 4 vCPUs (Intel Xeon), summing to 4.5 min.", "r²SCAN single point with band energies, 4 runs (cell with vacuum): from 90 s (42 atoms, 24 k-points, bands at 28 k-points) to 2.4 min (84 atoms, 6 k-points, bands at 14 k-points) on 16 vCPUs (Intel Xeon), summing to 7.3 min.", "r²SCAN single point with band energies, 2 runs (14 atoms, bands at 1 k-point): 9 s (30 k-points) and 13 s (48 k-points) on 4 vCPUs (Intel Xeon).", "HSE06 single point (14 atoms, 48 k-points): 15 s on 16 vCPUs (Intel Xeon).", "HSE06 single point, 4 runs (cell with vacuum): from 24 s (28 atoms, 8 k-points) to 1.9 min (56 atoms, 4 k-points) on 16 vCPUs, summing to 4.2 min.", "Together these used 8.8 vCPU-hours.", "These runs were for 4 cuts of its faces together."]}}